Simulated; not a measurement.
{"formula": "BaSr8As6", "space_group": "R-3", "property": "spin–orbit splittings at the band edges", "method": {"name": "r²SCAN with spin–orbit coupling", "program": "dft", "known_error": "In our tests on 11 semiconductors with no atom heavier than tellurium, r²SCAN's split-off energies were typically 5% under the measured ones (in Carrier and Wei, arXiv:cond-mat/0403409), while its gaps are usually too narrow, and its spin splittings have had only one test against measurement (Sakano et al., arXiv:1205.3005)."}, "notes": ["The bands, and so the gap, were made self-consistent with spin–orbit coupling, with no atom moved.", "The crystal has an inversion, which with time reversal keeps every level twofold, so no band's spins are split.", "Coordinates of k are in the reciprocal axes of the conventional cell."], "caution": "The crystal's structure or ground state is in some doubt; see the notes after the results.", "structure": {"cell": {"a": 9.054, "c": 20.984}, "sites": [["Ba", "3a", 0, 0, 0], ["Sr", "6c", 0, 0, 0.3328], ["Sr", "18f", 0.001, 0.3357, 0.774], ["As", "18f", 0.001, 0.3386, 0.9258]], "relaxed_in": "r²SCAN+rVV10", "starting_structure": "a calculated one from the Alexandria database"}, "values": {"r²SCAN_gap_without_the_coupling_eV": 1.08, "r²SCAN_gap_with_the_coupling_eV": 1.07, "valence_top_at": "Γ", "conduction_bottom_at": "near k = (0, 0, 1)", "valence_spin_splitting_meV": 0, "valence_spin_splitting_coefficient_α_eV_Å": 0, "conduction_spin_splitting_meV": 0, "conduction_spin_splitting_coefficient_α_eV_Å": 0}, "ground_state": {"method": "r²SCAN+rVV10", "program": "dft", "energy_above_hull_meV_per_atom": 24, "magnetic_order": "none"}, "notes_on_the_results": {"notes": ["Without the coupling, neither edge is a threefold level that lies clear of the other bands, so no split-off energy is given.", "The remaining notes are on the crystal's structure and ground state.", "At its size, the gap in r²SCAN+rVV10 is typically 20 to 40% too narrow, by our tests, and can be under half the real one."]}, "run_times": {"this_property": ["r²SCAN single point, 2 runs (15 atoms): 13 s (3×3×3 k-mesh) and 22 s (80 k-points) on 4 vCPUs (AMD EPYC).", "r²SCAN single point with band energies (15 atoms, 3×3×3 k-mesh, bands at 43 k-points): 14 s on 16 vCPUs (AMD EPYC).", "r²SCAN single point with band energies, 2 runs (15 atoms, 3×3×3 k-mesh): 10 s (bands at 7 k-points) and 19 s (bands at 16 k-points) on 4 vCPUs (AMD EPYC).", "r²SCAN+SOC single point with band energies (15 atoms, 3×3×3 k-mesh, with a search for the band edges over many further k-points): 20 s on 16 vCPUs (AMD EPYC).", "Together these used 13 vCPU-minutes."]}}